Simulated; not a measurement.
{"formula": "Ba3YTi2O8", "space_group": "P-1", "property": "orbital make-up of the electronic states", "method": {"name": "r²SCAN+U (U = 1.4 eV on Ti), with Löwdin's projections of the states", "program": "our DFT code", "known_error": "In our tests on eleven compounds of Cr to Ni, VASP's U, which acts on other orbitals than our DFT code's, gave the d states 1 to 9 points more of the valence edge, in one made the lowest empty state another band's, and moved the d states' centre up by up to 0.4 eV and the anion's p down by up to 0.6 in the five where those were compared, while another choice of orbitals often changes a share by 10 to 60% of itself."}, "notes": ["Our DFT code projects the states on free atoms' orbitals, made orthogonal by Löwdin's method, and our own script averages over energy, so counts and shares are approximate.", "A shell's centre is the mean energy of the middle 80% of its filled states, over all its element's atoms, and its marks are the means around their 10% and 90% points. Its count includes its share of the bonds, so a formally empty shell has one too.", "What a shell has below the lowest energy that is counted, as in the 2s bands of N, O and F, is left out, so its count can be short.", "Energies are from the valence-band top, and states are counted down to −12 eV, or −17 for Ba 5p. A shell may have gaps between its marks, so its centre is a mean and needn't be a level. Weight in a distant band can pull a mark far out, and the centre too.", "The U lowers the filled states of the shell that it acts on and raises the empty ones, so these figures depend on its size.", "The shares of the highest filled and the lowest empty state are means over any states that are degenerate with them. Those within 0.3 eV can differ, since a flatter band nearby can outweigh that state.", "The rest of the states lies in shells that aren't named, such as most elements' outer s, or in no orbital, as between the atoms. Most metals' empty p shells aren't projected on, so their neighbours' counts and shares take in part of that weight.", "The empty d shell of Ba is projected on for the shares, and not for the counts.", "The d shells of Ba and Y are wide enough to take in part of the neighbours' states, so their weight in the filled states can be too high.", "These states are calculated without spin–orbit coupling, which would split Ba 5p.", "The remaining notes are on the crystal's structure and ground state.", "r²SCAN+U can choose the wrong magnetic order, or give one to a crystal that really has none.", "A U can give moments to a compound with one d electron that really has none, as it does the metal SrVO₃, and VO₂, whose ions really pair."], "caution": "The crystal's structure or ground state is in some doubt; see the notes after the results.", "structure": {"cell": {"a": 5.852, "b": 9.111, "c": 9.333, "alpha": 68.36, "beta": 72.28, "gamma": 73.33}, "sites": [["Ba", "1a", 0, 0, 0], ["Ba", "1h", 0.5, 0.5, 0.5], ["Ba", "2i", 0.1549, 0.1749, 0.5081], ["Ba", "2i", 0.3357, 0.3325, 0.9929], ["Y", "2i", 0.2465, 0.752, 0.7544], ["Ti", "2i", 0.0993, 0.581, 0.2364], ["Ti", "2i", 0.409, 0.9083, 0.275], ["O", "2i", 0.0844, 0.5827, 0.7063], ["O", "2i", 0.1108, 0.0695, 0.2338], ["O", "2i", 0.1446, 0.6508, 0.011], ["O", "2i", 0.242, 0.753, 0.2531], ["O", "2i", 0.2822, 0.2327, 0.7654], ["O", "2i", 0.3469, 0.8602, 0.4883], ["O", "2i", 0.3928, 0.4247, 0.2691], ["O", "2i", 0.4275, 0.9156, 0.7963]], "relaxed_in": "r²SCAN+U (U = 1.4 eV on Ti)", "starting_structure": "a calculated one from the Alexandria database"}, "values": {"filled_shells": {"Ba 5p": {"electrons_per_atom": 5.9, "centre_eV": -13.48, "lower_mark_eV": -13.8, "upper_mark_eV": -12.5}, "Y 4d": {"electrons_per_atom": 1.2, "centre_eV": -5.18, "lower_mark_eV": -6.1, "upper_mark_eV": -3.8}, "Ti 3d": {"electrons_per_atom": 2.1, "centre_eV": -4.84, "lower_mark_eV": -6.0, "upper_mark_eV": -1.0}, "O 2p": {"electrons_per_atom": 5.0, "centre_eV": -4.55, "lower_mark_eV": -5.9, "upper_mark_eV": -3.2}}, "shares_within_0.3_eV_of_the_valence_band_top_percent": {"Ti 3d": 71, "O 2p": 15, "Ba 5d": 6, "Y 4d": 2, "the rest": 5}, "shares_within_0.3_eV_of_the_conduction_band_bottom_percent": {"Ti 3d": 36, "Ba 5d": 31, "O 2p": 13, "Y 4d": 3, "the rest": 16}, "shares_of_the_highest_filled_state_percent": {"Ti 3d": 72, "O 2p": 16, "Ba 5d": 5, "Y 4d": 2, "the rest": 4}, "shares_of_the_lowest_empty_state_percent": {"Ti 3d": 39, "Ba 5d": 27, "O 2p": 11, "Y 4d": 6, "the rest": 17}}, "ground_state": {"method": "r²SCAN+U", "program": "our DFT code", "energy_above_hull_meV_per_atom": 40, "magnetic_order": "antiferromagnetic", "kind_of_order_is_decided_in_this_method": false}, "notes_on_the_results": {"notes": ["The highest energy at which Ba 5p holds most of the states is −12.99 eV, and the next band begins 6.60 eV above that.", "The remaining notes are on the crystal's structure and ground state.", "The crystal's relaxation began in space group P-3m1 with 14 atoms in the primitive cell, and didn't keep that symmetry.", "The lowest calculated mixture of competing phases rests on the fitted energy of Ti, with which that metal's compounds are usually off by 0.1 eV for each of its atoms, and seldom by over 0.3. Alloys and other metal-rich compounds of Ti are left out in r²SCAN+U, and one of them might lower the mixture.", "The magnetic order is undecided, since the states that were compared may fill their orbitals differently."]}, "run_times": {"this_property": ["Our DFT code, r²SCAN+U single point with density of states, with its SCF unconverged, 2 runs (56 atoms, 48 k-points, 245-point k-mesh for the density of states, spin-polarised): 8.6 to 19 min each on 16 vCPUs.", "Our DFT code, r²SCAN+U single point with density of states, 2 runs (56 atoms, 48 k-points, 245-point k-mesh for the density of states, spin-polarised): 15 to 21 min each on 32 vCPUs (Intel Xeon).", "Together these used 26 vCPU-hours.", "Of these, the runs added for the analysis of the shells (methods run: r²SCAN+U) used 16 vCPU-hours.", "Of these, the runs added for the analysis of the band edges (methods run: r²SCAN+U) used 10 vCPU-hours.", "A calculation may also rest on runs that weren't added for it."]}}